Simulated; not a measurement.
{"formula": "LiCrSi2O6", "space_group": "C2/c", "property": "altermagnetism and spin splitting", "method": {"name": "r²SCAN+U (U = 1 eV on Cr)", "program": "dft", "known_error": "Its classing of a given order agreed with a second analysis for all 137 antiferromagnets in our tests, so it is as sure as the calculated order and structure."}, "notes": ["These values belong to the calculated collinear order, which may well not be the real one, and another order would have others.", "The remaining notes are on the crystal's structure and ground state.", "In our tests on oxides, the gap in r²SCAN with a U missed measured ones by 0.5 eV on average, and was about as often too wide as too narrow.", "r²SCAN+U can choose the wrong magnetic order, or give one to a crystal that really has none."], "caution": "The crystal's structure or ground state is in some doubt; see the notes after the results.", "values": {"is_altermagnet": false, "largest_spin_moment_within_a_sphere_μB": 2.4}, "measured": ["Measured on LiCrSi2O6 (P21/c): ordered moment 2.06 μB (for Cr, by neutron diffraction).", "Measured on LiCrSi2O6 (monoclinic pyroxene, low-temperature, P21/c): ordered moment 2.06 μB (powder, for Cr, neutron diffraction)."], "structure": {"cell": {"a": 9.579, "b": 8.604, "c": 5.282, "beta": 110.29}, "sites": [["Li", "4e", 0, 0.242, 0.25], ["Cr", "4e", 0, 0.5914, 0.25], ["Si", "8f", 0.2008, 0.0916, 0.7365], ["O", "8f", 0.1161, 0.4143, 0.1477], ["O", "8f", 0.1305, 0.2614, 0.6694], ["O", "8f", 0.1425, -0.0022, 0.4515]], "relaxed_in": "r²SCAN+U (U = 1 eV on Cr)", "starting_structure": "a calculated one from the Materials Project"}, "ground_state": {"method": "r²SCAN+U", "program": "dft", "energy_above_hull_meV_per_atom": 0, "magnetic_order": "antiferromagnetic", "kind_of_order_is_decided_in_this_method": false}, "notes_on_the_results": {"notes": ["In the calculated order, spins are opposed in all of the Cr–Cr pairs at 3.07 Å. The real crystal's pattern can be another.", "It isn't an altermagnet, since an inversion takes one spin's atoms to the other's, which makes the two spins' bands the same at every k-point. None of the orders that were searched is one.", "The remaining notes are on the crystal's structure and ground state.", "The magnetic order is undecided, since the lowest states are too close to rank with confidence.", "The gap depends on the order: in r²SCAN+U and on the same k-points, another state, with a net moment of 3.0 μB per formula unit, has a gap that is 0.30 eV narrower."]}}